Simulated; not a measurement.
{"formula": "Ba2CdTeO6", "space_group": "R-3", "property": "orbital make-up of the electronic states", "method": {"name": "r²SCAN, with Löwdin's projections of the states", "program": "our DFT code", "known_error": "In our tests on 61 crystals, our DFT code and VASP agreed within 0.05 eV on a centre and 1 point on a share nine times in ten, but another choice of orbitals often changes a share by 10 to 60% of itself, and typically moves a centre by 0.1 eV, or by 0.3 for an early metal's d and 0.7 for a metal's p."}, "notes": ["Our DFT code projects the states on free atoms' orbitals, made orthogonal by Löwdin's method, and our own script averages over energy, so counts and shares are approximate.", "A shell's centre is the mean energy of the middle 80% of its filled states, over all its element's atoms, and its marks are the means around their 10% and 90% points. Its count includes its share of the bonds, so a formally empty shell has one too.", "What a shell has below the lowest energy that is counted, as in the 2s bands of N, O and F, is left out, so its count can be short.", "In our tests against measurement (in arXiv:1505.05245 and arXiv:2007.11150), r²SCAN put the d states of Zn and Cd 1.6 to 3.2 eV too high.", "Energies are from the valence-band top, and states are counted down to −12 eV, or −17 for Ba 5p, Cd 4d and Te 5s. A shell may have gaps between its marks, so its centre is a mean and needn't be a level. Weight in a distant band can pull a mark far out, and the centre too.", "The shares of the highest filled and the lowest empty state are means over any states that are degenerate with them. Those within 0.3 eV can differ, since a flatter band nearby can outweigh that state.", "The empty d shell of Ba is projected on for the shares, and not for the counts.", "The d shell of Ba is wide enough to take in part of the neighbours' states, so its weight in the filled states can be too high.", "These states are calculated without spin–orbit coupling, which would split Ba 5p and Te 5p.", "The remaining notes are on the crystal's structure and ground state.", "The gap of an oxide of Zn, Cd, In or tetravalent Sn in r²SCAN is often half the real one."], "caution": "Some of these results are doubtful; see the notes after them.", "structure": {"cell": {"a": 5.926, "c": 14.474}, "sites": [["Ba", "6c", 0, 0, 0.25], ["Cd", "3a", 0, 0, 0], ["Te", "3b", 0, 0, 0.5], ["O", "18f", 0.0267, 0.493, 0.2437]], "relaxed_in": "r²SCAN", "starting_structure": "a calculated one, made by putting other elements into a structure from the Materials Project or the Crystallography Open Database and relaxing it with the learned potential PET-OMat"}, "values": {"filled_shells": {"Ba 5p": {"electrons_per_atom": 5.9, "centre_eV": -10.43, "lower_mark_eV": -10.6, "upper_mark_eV": -9.6}, "Cd 4d": {"electrons_per_atom": 9.9, "centre_eV": -6.38, "lower_mark_eV": -7.0, "upper_mark_eV": -4.3}, "Te 5s": {"electrons_per_atom": 0.7, "centre_eV": -9.01, "lower_mark_eV": -10.0, "upper_mark_eV": -6.7}, "Te 5p": {"electrons_per_atom": 1.2, "centre_eV": -4.85, "lower_mark_eV": -6.7, "upper_mark_eV": -2.9}, "O 2p": {"electrons_per_atom": 5.2, "centre_eV": -1.75, "lower_mark_eV": -5.6, "upper_mark_eV": -0.3}}, "shares_within_0.3_eV_of_the_valence_band_top_percent": {"O 2p": 96, "Ba 5d": 2, "the rest": 2}, "shares_within_0.3_eV_of_the_conduction_band_bottom_percent": {"Te 5s": 21, "O 2p": 20, "the rest": 59}, "shares_of_the_highest_filled_state_percent": {"O 2p": 98, "Ba 5d": 1, "Cd 4d": 1, "the rest": 1}, "shares_of_the_lowest_empty_state_percent": {"Te 5s": 21, "O 2p": 16, "the rest": 62}}, "ground_state": {"method": "r²SCAN", "program": "our DFT code", "energy_above_hull_meV_per_atom": 0, "magnetic_order": "none"}, "notes_on_the_results": {"notes": ["The highest energy at which Ba 5p holds most of the states is −10.16 eV, and the next band begins 0.60 eV above that.", "The rest of the states lies in shells that aren't named, such as most elements' outer s, or in no orbital, as between the atoms. At the conduction-band bottom it is so large that the named shells are a poor description. Most metals' empty p shells aren't projected on, so their neighbours' counts and shares take in part of that weight."]}, "run_times": {"this_property": ["Our DFT code, r²SCAN single point with density of states, 2 runs (10 atoms, 5×5×5 k-mesh, 12×12×12 k-mesh for the density of states): 22 to 26 s each on 16 vCPUs (Intel Xeon).", "Of these, the runs added for the analysis of the shells (methods run: r²SCAN) used 5.9 vCPU-minutes.", "Of these, the runs added for the analysis of the band edges (methods run: r²SCAN) used 6.9 vCPU-minutes.", "A calculation may also rest on runs that weren't added for it."]}}